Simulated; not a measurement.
{"formula": "Rb3NaCo2Cl8", "space_group": "P-3m1", "property": "refractive index and optical absorption", "method": {"name": "r²SCAN+U+rVV10 by independent particles, moved to HSE06's gap, without excitons, local fields, phonons or spin–orbit coupling", "program": "dft", "known_error": "We have no test on magnets, and in our tests on 54 other crystals with direct gaps over 1.2 eV, it missed the refractive index measured below the gap by 3% on average."}, "notes": ["In a magnet one shift for all transitions is crude, and those within an ion's own shell, which colour many such crystals, are missing.", "The onsets share the error of HSE06's gap. In our tests on 44 magnetic insulators of 3d metals, HSE06 missed the measured gap, mostly an edge of absorption, by 0.7 eV on average, and was usually too wide.", "The remaining notes are on the crystal's structure and ground state.", "In our tests on five chlorides and bromides, the gap in r²SCAN with a U was up to 1.5 eV too narrow.", "r²SCAN+U+rVV10 can choose the wrong magnetic order, or give one to a crystal that really has none."], "caution": "Some of these results are doubtful; see the notes after them.", "structure": {"cell": {"a": 7.13, "c": 9.104}, "sites": [["Rb", "1a", 0, 0, 0], ["Rb", "2d", "1/3", "2/3", 0.3794], ["Na", "1b", 0, 0, 0.5], ["Co", "2d", "1/3", "2/3", 0.7951], ["Cl", "2d", "1/3", "2/3", 0.039], ["Cl", "6i", 0.1663, 0.8337, 0.6896]], "relaxed_in": "r²SCAN+U+rVV10 (U = 2.3 eV on Co)", "starting_structure": "a calculated one from the Alexandria database"}, "values": {"refractive_index_at_long_wavelengths": 1.62, "electronic_permittivity": 2.63, "refractive_index_at_589_nm": 1.64, "refractive_index_at_589_nm_by_polarisation": {"across c": 1.63, "along c": 1.67}, "birefringence_at_long_wavelengths": 0.031, "birefringence_at_589_nm": 0.034, "abbe_number": 42, "onset_of_direct_absorption_at_1_per_μm_eV": 4.64, "onset_above_band_gap_eV": 0.07, "onset_of_direct_absorption_at_10_per_μm_eV": 4.98, "direct_absorption_at_589_nm_per_μm": 0, "efficiency_of_an_ideal_solar_cell_0.5_μm_thick_by_direct_absorption_percent": 0.0}, "ground_state": {"method": "r²SCAN+U+rVV10", "program": "dft", "energy_above_hull_meV_per_atom": 29, "magnetic_order": "antiferromagnetic"}, "notes_on_the_results": {"notes": ["Every transition is moved up by 1.05 eV, which makes the least direct gap 4.62 eV, as in HSE06. The band gap in HSE06 is 4.57 eV, and without phonons nothing is absorbed between the two.", "The transition across r²SCAN+U+rVV10's least direct gap is weak: its Kane energy 2|p|²/m is 0.02 eV, as a mean over polarisations (0.02 across c and 0.01 along c). No transition at that point up to 3.0 eV higher has a mean Kane energy of 1 eV.", "Some polarisation reaches 1 per μm at 4.62 eV, and at 4.92 eV all of them do, a spread of 0.30 eV. By axis, it is first reached at 4.63 eV across c and 4.90 eV along c. In between, the strongest absorption falls back to 0.37 per μm, at 4.86 eV.", "Up to 12 eV, the mean ε₂, smoothed by 0.1 eV, has peaks of 0.56 at 5.0 eV, 0.76 at 5.9 eV and 3.7 at 10.7 eV.", "The order of its spins splits polarisations that the given structure makes alike, so the spread of the onsets is unsure, and the birefringence may owe something to that order."]}, "run_times": {"this_property": ["HSE06 single point with band energies (28 atoms, 8 k-points, bands at 6 k-points, spin-polarised): 45 s on 32 vCPUs (AMD EPYC).", "r²SCAN+U+rVV10 single point with independent-particle optics (28 atoms, 72 k-points, 287 bands, k·p interpolation between the k-points, spin-polarised): 2.7 min on 16 vCPUs (AMD EPYC).", "r²SCAN+U+rVV10 single point with independent-particle optics (28 atoms, 72 k-points, 1 k-point for the optics, 89 empty bands, spin-polarised): 2.0 min on 16 vCPUs (Intel Xeon).", "Together these used 98 vCPU-minutes."]}}